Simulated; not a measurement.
{"formula": "CuAlGeSe4", "space_group": "I-4", "property": "dielectric response", "method": {"name": "r²SCAN perturbation theory, at 0 K", "program": "dft", "known_error": "In our tests against measurements, in r²SCAN, electronic permittivities over 5, in transition metals' compounds, were typically 16% too high (12 crystals), and static ones under 20 in those compounds were 13% off (10, mostly measured at room temperature)."}, "notes": ["In our tests on crystals that have gaps under 1.5 eV and no Pb or Bi, the electronic permittivity was up to 40% off.", "Our six compounds of Cu had electronic permittivities 15 to 38% too high.", "The indices and the reflectance, at normal incidence, hold well below the gap and above the vibrations, and the polarisability is by Clausius and Mossotti's relation. A single permittivity is a mean over directions, and the single index and the reflectance follow from the mean electronic permittivity. The principal indices are listed lowest first, and the birefringence is their spread.", "Tensors have x along a and y in the plane of a and b, and a Born tensor is that of the atom at its site's listed position, with a row for each direction of the field.", "The listed frequencies are harmonic, at Γ and transverse, with each degenerate set given once. Stability away from Γ wasn't calculated.", "The static permittivity is for a cell that keeps its shape, so it leaves out any part from a piezoelectric strain.", "The remaining notes are on the crystal's structure and ground state.", "r²SCAN puts Cu's and Ag's filled d levels too high, so such a compound's gap is typically 0.6 to 1.1 eV too narrow, and can close."], "caution": "Some of these results are doubtful; see the notes after them.", "values": {"static_permittivity": 10.4, "electronic_permittivity": 8.27, "ionic_permittivity": 2.16, "refractive_index": 2.88, "principal_refractive_indices": [2.823, 2.902, 2.902], "birefringence": 0.08, "reflectance_below_the_gap": 0.234, "electronic_polarisability_Å3_per_formula_unit": 27.7, "static_permittivity_tensor": [[10.2, 0, 0], [0, 10.2, 0], [0, 0, 11.0]], "electronic_permittivity_tensor": [[8.42, 0, 0], [0, 8.42, 0], [0, 0, 7.97]], "born_charges_e": [{"site": "Cu", "mean": 0.72, "tensor": [[0.73, 0.01, 0], [-0.01, 0.73, 0], [0, 0, 0.69]]}, {"site": "Al", "mean": 2.59, "tensor": [[2.31, -0.62, 0], [0.62, 2.31, 0], [0, 0, 3.14]]}, {"site": "Ge", "mean": 2.76, "tensor": [[2.78, 0.48, 0], [-0.48, 2.78, 0], [0, 0, 2.7]]}, {"site": "Se", "mean": -1.52, "tensor": [[-1.77, -0.16, -0.7], [-0.23, -1.14, 0.05], [-0.53, 0.36, -1.63]]}], "infrared_active_frequencies_cm-1": [76, 90, 116, 144, 169, 176, 257, 269, 325, 360], "permittivity_that_each_adds": [0.07, 0.13, 0.04, 0.1, 0.12, 0.13, 0.53, 0.36, 0.28, 0.4], "other_optical_frequencies_cm-1": [141, 182, 209], "highest_polar_longitudinal_frequency_cm-1": 374}, "structure": {"cell": {"a": 5.526, "c": 10.735}, "sites": [["Cu", "2a", 0, 0, 0], ["Al", "2c", 0, 0.5, 0.25], ["Ge", "2b", 0, 0, 0.5], ["Se", "8g", 0.2359, 0.2582, 0.6312]], "relaxed_in": "r²SCAN", "starting_structure": "a calculated one from the Materials Project"}, "ground_state": {"method": "r²SCAN", "program": "dft", "energy_above_hull_meV_per_atom": 0, "magnetic_order": "none"}, "notes_on_the_results": {"notes": ["The k-mesh may be coarse for the vibrations. It wasn't refined further, since a small error in their forces would change the static permittivity by under 4%.", "The least direct gap is only 1.39 eV in r²SCAN, whose gaps are usually too narrow, so the electronic permittivity and the figures that grow with it may be too large. In our tests r²SCAN's ε∞ was 7% above measurement in GaAs, but 29% in Cu₂O, whose band edge has d states.", "Of the 2.16 that the ions add to the mean permittivity, 0.53 comes from the vibration at 257 cm⁻¹ (kinetic energy 57% Ge and 42% Se), 0.40 from that at 360 cm⁻¹ (81% Al and 17% Se) and 0.36 from that at 269 cm⁻¹ (53% Ge and 45% Se). The lowest vibration that adds 0.1 or more is at 90 cm⁻¹ (47% Cu, 31% Se and 20% Ge), and adds 0.13. The polar vibrations' mean frequency, weighted by what each adds and taken over inverse squares, is 203 cm⁻¹. That leaves out those under 90 cm⁻¹, which together add only 0.07.", "The lowest optical vibration's kinetic energy is 61% Se and 34% Cu, and the highest one's 81% Al and 17% Se."]}, "run_times": {"this_property": ["r²SCAN DFPT Γ-point phonons, permittivity and Born charges with their ground state (7 atoms, 128 k-points, further k-points of its own for the field's response): 84 s on 4 vCPUs (AMD EPYC 9R45)."]}}